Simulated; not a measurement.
{"formula": "CdSe", "space_group": "F-43m", "property": "phonon-limited carrier mobility", "of": {"carriers": "holes"}, "method": {"name": "Iterated Boltzmann equation with all phonons and electron–phonon matrix elements in PBEsol at the structure given, dipoles and quadrupoles included, on bands that our own script fitted to HSE06's, with spin–orbit coupling in the bands but not in the permittivities", "program": "ABINIT 10.8.3, and our DFT code for HSE06's bands", "known_error": "It leaves out defects, dopants and two-phonon scattering, and in our tests on ten mobilities it gave 0.7 to 3.2 times the measured value, and typically 1.7 times."}, "caution": "The crystal's structure or ground state is in some doubt; see the notes after the results.", "structure": {"cell": {"a": 6.102}, "sites": [["Cd", "4a", 0, 0, 0], ["Se", "4c", 0.25, 0.25, 0.25]], "relaxed_in": "r²SCAN+rVV10", "starting_structure": "a calculated one from the Materials Project"}, "values": {"drift_mobility_300K_cm2_per_V_s": 58, "weighted_mobility_300K_cm2_per_V_s": 66, "diffusion_coefficient_300K_cm2_per_s": 1.5, "momentum_relaxation_time_300K_fs": 24, "acoustic_branches_share_of_resistance_to_nearest_5_percent": 10, "conductivity_mass_300K_in_electron_masses": 0.73, "density_of_states_mass_of_all_valleys_300K_in_electron_masses": 1.1, "effective_density_of_states_300K_1e19_per_cm3": 2.8, "modelled_seebeck_coefficient_at_1e18_per_cm3_300K_microvolt_per_K": 480, "modelled_highest_power_factor_300K_microwatt_per_cm_K2": 11, "electronic_permittivity": 6.4, "static_permittivity": 9.9, "highest_phonon_energy_meV": 25}, "ground_state": {"method": "r²SCAN+rVV10", "program": "our DFT code", "energy_above_hull_meV_per_atom": 0, "magnetic_order": "none"}, "notes_on_the_results": {"notes": ["The holes lie in one valley at Γ. The band nearest the gap holds 95% of the holes, and the next bands hold the rest.", "The permittivities are PBEsol's, with its gap widened by 1.05 eV, as much as HSE06 widens it between PBEsol's edges. 1/ε∞ − 1/ε₀, together with the polar phonons' energy, sets how strongly those of long wavelength scatter. At shorter wavelengths the scattering keeps more of PBEsol's own screening.", "The Seebeck coefficient and the power factor are from a model with these carriers alone, in which the conductivity is a power of the energy, fitted to the Boltzmann equation's solution. The power factor is the highest within the doping that the model covers, at about 6 × 10¹⁹ per cm³. The model leaves out scattering by dopants, screening by their carriers, and phonon drag. In our tests on 19 samples of seven crystals, within the doping that it covers, it gave 0.3 to 1.4 times the measured Seebeck coefficients, and typically 0.8 times. It gave 1.2 to 6 times four measured power factors.", "With PBEsol's own bands (conductivity mass 0.85 mₑ) and electronic permittivity (8.1), the mobility would be about 1.2 times as high. With a third as many wavevectors for the carriers, the mobility is 5% higher.", "The remaining notes are on the crystal's structure and ground state.", "At its size, the gap in r²SCAN+rVV10 is typically 20 to 40% too narrow, by our tests, and can be under half the real one."]}, "run_times": {"this_property": ["ABINIT, PBEsol search for band valleys with its ground state (2 atoms, bands with spin–orbit coupling): 99 s on 32 vCPUs (AMD EPYC).", "ABINIT, PBEsol DFPT electron–phonon coupling with its ground state and iterative Boltzmann mobilities (2 atoms, 4×4×4 q-mesh, k-meshes up to 52×52×52 near the band edge, bands with spin–orbit coupling): 14 min on 32 vCPUs (AMD EPYC)."]}}